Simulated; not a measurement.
{"material": "amorphous Sb₄₃Ge₁₄Se₂₆Te₁₇", "family": "selector and phase-change alloys", "design": {"base": "Sb", "second": "Se", "second_percent": 26, "third": "Te", "third_percent": 17, "fourth": "Ge", "fourth_percent": 14}, "nominal_atomic_percent": {"Ge": 14.0, "Sb": 43.0, "Se": 26.0, "Te": 17.0}, "method": "One cell of this glass, which learned potentials quenched from the melt and DFT then relaxed. One cell's values scatter about the glass's. The melts were cooled under a load, which was chosen to bring six trial glasses near their measured densities. So fast a quench leaves more disorder than a real glass has, and the composition may really crystallise or unmix. The cells were relaxed in r²SCAN+rVV10 at one k-point, without spin, first by VASP and then more tightly by our DFT code, which moved this cell's atoms by up to 0.02 Å. The density, the neighbours, the spectrum and HSE06's levels are our DFT code's, of the cells as it left them. The moduli, the formation energy and any dielectric constant are VASP's, of the cells as VASP had left them. A cell counts as relaxed if no force is over 0.15 eV/Å. A learned potential proposes how the ions follow a strain or a field, and directions in which it slides are pinned. That can leave one cell's modulus a fifth too high. The moduli are Voigt's averages, an upper bound. Neighbours are counted within 0.4 Å of the sum of their covalent radii but not across four-membered rings, and their means are over the atoms. The mean bond length averages each kind of bond's median. The formation energy is from the elements' crystals and molecules, whose runs had their own cutoff and k-meshes, with no correction. The electrons' responses are plain r²SCAN's. The spectrum is our DFT code's, of independent electrons on a 2×2×2 mesh, with the empty bands raised by HSE06's shift. Tauc's line is fitted where α is 100,000 to 400,000 per cm. The index is at 1550 nm, from that spectrum alone. The index leaves out the defects' absorption, below the Tauc gap or under 0.25 eV in r²SCAN. A nearly gapless cell's index can be a fifth from the others'. In plain r²SCAN this cell's gap is 0.35 eV at Γ, but 0.17 eV on the spectrum's mesh, so a gap at Γ overstates its band gap.", "check_against_measurements": {"summary": "Against measurements on chalcogenide films and glasses, this method's mean error, and its root-mean-square error in a change, were: density 3% low and 4% (32 cases, and 1 with no value); Young's modulus 14% low and 20% (32 cases); index 7% high and 11% (18 cases); dielectric constant κ 4% high and 24% (8 cases, and 2 with no value); Tauc gap 22% low and 29% (27 cases). Over amorphous materials of all sorts, they were 1% high and 2% for 50 bond lengths, and 1% high and 13% for 53 coordination numbers. Between like materials the Tauc gap did no better than predicting no change. There were too few cases to judge dielectric constant κ. No formation energy or thermal conductivity was compared. The check didn't have our DFT code's relaxation, spectra and levels, so the errors with those are untested.", "properties": {"density": {"bar": "met", "least_change_taken_as_resolved": "10%"}, "Young's modulus": {"bar": "missed, with an error in a change of 20%, against a bar of 13% and 44% for predicting no change", "least_change_taken_as_resolved": "22%"}, "refractive index": {"bar": "missed, with an error in a change of 11%, against a bar of 3.5% and 22% for predicting no change", "least_change_taken_as_resolved": "13%"}, "mean bond length": {"bar": "missed, with an error in a change of 2.7% among films, against a bar of 2% and 22% for predicting no change", "least_change_taken_as_resolved": "4%"}, "mean coordination number": {"bar": "missed, with an error in a change of 13% (15% among films), against a bar of 10% and 69% for predicting no change", "least_change_taken_as_resolved": "17%"}}, "failed": {"Tauc gap, between like materials": "an error in a change of 29%, against a bar of 9% and 24% for predicting no change"}}, "atoms_in_the_cell": {"Ge": 14, "Sb": 42, "Se": 26, "Te": 17}, "density_g_per_cm3": 5.682, "youngs_modulus_gpa": null, "mean_coordination": 2.909, "mean_bond_length_angstrom": 2.733, "formation_energy_ev_per_atom": -0.034, "refractive_index": 4.455, "tauc_gap_ev": 0.628, "bulk_modulus_gpa": null, "shear_modulus_gpa": null, "hse06_gap_between_levels_at_gamma_ev": 0.493, "failures": ["It gave no response to a field. As VASP had left it, its gap in r²SCAN is under 0.25 eV, which is too narrow for a finite field."], "structure_from_the_learned_potential": {"cubic_cell_side_angstrom": 14.356, "positions_angstrom": {"Ge": [[12.462, 10.288, 3.16], [10.816, 7.138, 1.701], [1.723, 0.604, 2.502], [14.267, 0.719, 9.621], [0.717, 8.628, 5.303], [4.917, 10.453, 3.687], [8.484, 3.965, 13.748], [1.474, 10.642, 1.335], [4.789, 11.855, 11.752], [2.857, 6.392, 3.731], [7.257, 11.616, 8.713], [11.218, 2.769, 8.438], [2.063, 13.944, 10.395], [1.895, 1.817, 13.338]], "Sb": [[5.81, 13.503, 5.542], [8.767, 2.17, 11.762], [1.598, 12.399, 3.446], [11.165, 10.433, 13.99], [9.536, 13.336, 2.172], [10.889, 4.19, 10.688], [3.196, 5.28, 7.219], [13.887, 2.868, 7.949], [12.95, 8.667, 1.065], [8.023, 2.127, 7.099], [9.373, 13.433, 13.609], [14.03, 0.896, 5.667], [13.375, 11.508, 9.673], [12.198, 4.68, 4.598], [2.34, 4.611, 10.974], [2.134, 12.148, 6.592], [6.575, 5.862, 13.514], [13.788, 7.751, 9.09], [13.511, 6.554, 12.983], [10.42, 3.088, 2.938], [4.594, 9.075, 0.039], [11.291, 10.321, 7.329], [7.21, 10.152, 0.865], [3.09, 3.819, 0.398], [6.909, 0.535, 13.366], [8.398, 5.262, 9.444], [10.882, 4.663, 0.588], [3.605, 11.799, 0.018], [11.023, 7.628, 8.323], [2.401, 8.672, 10.727], [13.782, 5.214, 10.399], [4.759, 3.02, 4.357], [5.422, 0.464, 8.184], [8.843, 9.778, 5.77], [4.143, 1.586, 1.896], [10.182, 0.304, 7.932], [12.216, 14.179, 1.446], [3.85, 12.56, 9.008], [10.032, 8.713, 10.838], [13.811, 4.232, 0.335], [6.348, 6.65, 5.423], [10.128, 6.719, 4.263]], "Se": [[9.878, 4.01, 6.813], [8.488, 4.793, 3.479], [3.925, 7.595, 5.746], [6.806, 9.085, 3.543], [8.236, 12.251, 6.424], [13.411, 12.325, 4.0], [12.395, 9.529, 11.741], [11.0, 1.272, 13.981], [2.356, 4.148, 4.891], [3.492, 0.743, 11.901], [13.06, 12.167, 0.003], [6.983, 3.204, 10.182], [4.84, 3.88, 12.789], [1.15, 9.854, 7.414], [14.191, 13.223, 7.789], [4.833, 9.406, 11.4], [4.583, 10.886, 5.988], [0.999, 0.019, 0.278], [7.425, 13.916, 9.71], [3.233, 9.164, 2.509], [10.126, 10.811, 2.684], [14.328, 2.068, 3.297], [3.744, 6.525, 9.859], [5.81, 4.583, 7.018], [12.48, 8.832, 5.069], [7.237, 6.837, 11.197]], "Te": [[5.218, 5.537, 2.669], [7.363, 2.352, 1.118], [12.282, 13.859, 10.832], [2.832, 2.82, 8.884], [7.383, 11.255, 12.511], [5.156, 12.716, 2.381], [7.55, 1.335, 4.476], [9.774, 11.295, 9.726], [3.306, 0.778, 5.749], [0.218, 6.356, 6.765], [11.246, 0.573, 5.303], [13.965, 5.908, 2.711], [14.113, 2.448, 12.006], [8.862, 7.928, 0.094], [7.435, 8.324, 7.696], [1.814, 7.498, 13.278], [1.229, 11.73, 11.617]]}}, "structure_relaxed_by_dft": {"cubic_cell_side_angstrom": 14.464, "positions_angstrom": {"Ge": [[12.477, 10.397, 3.269], [11.519, 6.901, 1.948], [1.511, 0.735, 2.302], [14.363, 0.539, 9.383], [0.73, 8.706, 5.437], [4.776, 10.615, 3.681], [8.694, 4.049, 13.682], [1.42, 10.968, 1.192], [5.089, 12.06, 11.86], [2.816, 6.499, 3.63], [7.246, 11.497, 8.885], [11.438, 2.62, 8.443], [2.002, 14.031, 10.393], [1.887, 2.012, 13.338]], "Sb": [[5.927, 13.495, 5.587], [8.712, 2.114, 11.745], [1.56, 12.67, 3.322], [11.406, 10.514, 14.132], [9.548, 13.372, 2.127], [11.018, 4.055, 10.714], [3.308, 5.261, 7.225], [14.079, 2.783, 7.877], [13.202, 8.901, 1.202], [8.122, 2.018, 7.237], [9.399, 13.56, 13.661], [14.132, 0.87, 5.651], [13.36, 11.562, 9.972], [12.188, 4.539, 4.814], [2.761, 4.729, 11.181], [2.018, 12.145, 6.628], [7.154, 6.3, 13.433], [14.027, 7.59, 9.27], [13.621, 6.559, 13.175], [10.382, 3.081, 3.069], [4.516, 9.225, 0.073], [11.307, 10.218, 7.552], [7.175, 10.168, 0.967], [3.142, 4.347, 0.602], [6.927, 0.626, 13.516], [8.653, 5.302, 9.329], [11.034, 4.501, 0.664], [3.645, 11.996, 14.418], [11.256, 7.517, 8.591], [2.528, 8.741, 10.863], [13.777, 5.054, 10.716], [4.774, 2.926, 4.252], [5.474, 0.305, 8.178], [8.949, 9.761, 5.863], [3.926, 1.767, 1.662], [10.328, 0.178, 7.981], [12.208, 14.33, 1.493], [3.715, 12.621, 8.943], [10.314, 8.493, 11.184], [13.932, 4.111, 0.317], [6.385, 6.725, 5.401], [10.293, 6.71, 4.347]], "Se": [[10.053, 3.866, 6.858], [8.553, 4.912, 3.542], [3.955, 7.635, 5.561], [6.728, 9.32, 3.637], [8.3, 12.181, 6.68], [13.465, 12.465, 3.929], [12.76, 9.619, 11.992], [10.969, 1.34, 14.165], [2.468, 4.188, 4.845], [3.392, 0.736, 11.895], [13.104, 12.455, 14.336], [6.999, 3.462, 10.334], [4.661, 4.088, 12.949], [1.137, 9.897, 7.59], [14.057, 13.172, 7.792], [4.916, 9.569, 11.626], [4.485, 11.004, 6.016], [0.692, 0.247, 0.104], [7.325, 13.798, 9.904], [3.04, 9.387, 2.475], [10.133, 10.903, 2.889], [14.315, 2.174, 3.33], [3.935, 6.672, 9.923], [5.881, 4.63, 6.948], [12.606, 8.888, 5.147], [7.704, 7.158, 10.987]], "Te": [[5.02, 5.909, 2.099], [7.272, 2.673, 0.967], [12.403, 14.143, 10.924], [3.175, 2.933, 9.046], [7.55, 11.278, 12.723], [5.134, 12.858, 2.29], [7.668, 1.228, 4.616], [9.785, 11.03, 9.955], [3.455, 0.815, 5.635], [0.174, 6.412, 6.791], [11.319, 0.458, 5.354], [13.889, 5.847, 2.828], [13.882, 2.326, 12.211], [8.926, 7.96, 0.434], [7.332, 8.268, 7.609], [1.866, 7.484, 13.377], [1.165, 11.913, 11.709]]}}, "structure_as_vasp_had_left_it": {"cubic_cell_side_angstrom": 14.468, "positions_angstrom": {"Ge": [[12.475, 10.399, 3.273], [11.508, 6.903, 1.938], [1.521, 0.735, 2.313], [14.367, 0.546, 9.392], [0.739, 8.716, 5.439], [4.776, 10.615, 3.686], [8.696, 4.051, 13.676], [1.406, 10.964, 1.195], [5.076, 12.065, 11.86], [2.81, 6.502, 3.624], [7.241, 11.499, 8.888], [11.437, 2.616, 8.448], [2.002, 14.035, 10.4], [1.891, 2.013, 13.349]], "Sb": [[5.927, 13.491, 5.591], [8.721, 2.108, 11.736], [1.558, 12.667, 3.333], [11.41, 10.519, 14.125], [9.56, 13.39, 2.132], [11.026, 4.056, 10.724], [3.302, 5.269, 7.222], [14.084, 2.795, 7.883], [13.206, 8.9, 1.201], [8.107, 2.023, 7.243], [9.412, 13.566, 13.664], [14.138, 0.873, 5.656], [13.36, 11.557, 9.965], [12.192, 4.545, 4.825], [2.763, 4.732, 11.179], [2.015, 12.155, 6.629], [7.152, 6.308, 13.435], [14.032, 7.597, 9.277], [13.622, 6.562, 13.177], [10.377, 3.08, 3.083], [4.518, 9.224, 0.07], [11.309, 10.228, 7.558], [7.178, 10.181, 0.968], [3.148, 4.346, 0.604], [6.928, 0.623, 13.517], [8.667, 5.31, 9.317], [11.038, 4.49, 0.663], [3.636, 12.001, 14.425], [11.255, 7.512, 8.584], [2.522, 8.746, 10.857], [13.797, 5.05, 10.713], [4.787, 2.931, 4.262], [5.475, 0.316, 8.184], [8.949, 9.758, 5.855], [3.944, 1.76, 1.663], [10.321, 0.17, 7.989], [12.234, 14.335, 1.497], [3.721, 12.622, 8.952], [10.309, 8.48, 11.191], [13.945, 4.111, 0.322], [6.387, 6.724, 5.39], [10.295, 6.724, 4.351]], "Se": [[10.051, 3.87, 6.863], [8.551, 4.922, 3.551], [3.95, 7.637, 5.566], [6.736, 9.325, 3.644], [8.302, 12.184, 6.679], [13.459, 12.473, 3.93], [12.768, 9.613, 11.988], [10.975, 1.342, 14.176], [2.465, 4.186, 4.841], [3.398, 0.735, 11.902], [13.12, 12.455, 14.335], [7.006, 3.464, 10.324], [4.67, 4.092, 12.951], [1.134, 9.905, 7.6], [14.064, 13.183, 7.791], [4.915, 9.57, 11.627], [4.487, 11.006, 6.024], [0.701, 0.239, 0.114], [7.33, 13.805, 9.909], [3.043, 9.382, 2.474], [10.13, 10.913, 2.9], [14.318, 2.176, 3.328], [3.937, 6.675, 9.91], [5.884, 4.625, 6.939], [12.61, 8.891, 5.154], [7.706, 7.166, 10.985]], "Te": [[5.032, 5.91, 2.106], [7.272, 2.677, 0.966], [12.401, 14.147, 10.926], [3.172, 2.926, 9.041], [7.546, 11.288, 12.727], [5.133, 12.866, 2.299], [7.663, 1.229, 4.613], [9.783, 11.029, 9.966], [3.452, 0.817, 5.645], [0.185, 6.414, 6.793], [11.318, 0.458, 5.357], [13.891, 5.856, 2.827], [13.885, 2.318, 12.218], [8.936, 7.968, 0.432], [7.331, 8.264, 7.611], [1.872, 7.482, 13.38], [1.167, 11.909, 11.712]]}}, "notes_on_the_results": {"why_null": "Values of youngs_modulus_gpa, bulk_modulus_gpa and shear_modulus_gpa that aren't known to be sound are left out."}, "run_times": ["melt and quench on a learned NEP in LAMMPS, and an anneal on PET-MAD-S 1.6, 6 runs (99 to 101 atoms): 744 to 1,174 s each on 4 vCPUs (AMD EPYC, Intel Xeon).", "r²SCAN+rVV10 relaxation in our DFT code, 6 runs (99 to 101 atoms): 111 to 390 s each on 8 vCPUs (Intel Xeon).", "r²SCAN optical spectrum and HSE06 levels in our DFT code, 6 runs (99 to 101 atoms): 117 to 553 s each on 16 vCPUs (AMD EPYC, Intel Xeon)."]}